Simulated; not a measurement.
{"formula": "BaPd2Sb2", "space_group": "I4/mmm", "property": "relaxed structure and formation energy", "method": {"name": "r²SCAN+rVV10", "program": "dft"}, "notes": ["A learned potential took the relaxation's first steps, and DFT finished it. No distortion of lower symmetry was looked for, except any that an order of spins or orbitals brings, so the crystal may be unstable against one.", "The values with spin–orbit coupling rest on a further run, with no atom moved. All the others leave it out.", "The hull is built from a list of measured and predicted phases of these elements, in the same method. Most of those were relaxed by a learned potential and then loosely by DFT, which in a few left the potential's cell as it was.", "In our tests the cohesive energies of 22 transition metals missed by 0.4 eV per atom on average, and a compound carries its elements' errors in proportion.", "The states at the Fermi level are averaged over about 0.1 eV.", "A label such as Pd1 counts that element's sites, in the structure's order.", "A crystal with this formula and space group has been made, but this one began from another, predicted structure, and needn't have the same arrangement of atoms.", "The formation energy is relative to bcc Ba, fcc Pd (ferromagnetic in r²SCAN+rVV10, unlike the real metal; the moments lower that metal by about 10 meV per Pd atom) and rhombohedral Sb."], "structure": {"cell": {"a": 4.699, "c": 22.067}, "sites": [["Ba", "4e", 0, 0, 0.1213], ["Pd", "4c", 0, 0.5, 0], ["Pd", "4e", 0, 0, 0.3098], ["Sb", "4d", 0, 0.5, 0.25], ["Sb", "4e", 0, 0, 0.4326]], "relaxed_in": "r²SCAN+rVV10", "before_relaxation": {"source": "a calculated one from the Alexandria database", "space_group": "I4/mmm", "cell": {"a": 4.762, "c": 22.289}, "sites": [["Ba", "4e", 0, 0, 0.1207], ["Pd", "4c", 0, 0.5, 0], ["Pd", "4e", 0, 0, 0.3099], ["Sb", "4d", 0, 0.5, 0.25], ["Sb", "4e", 0, 0, 0.4325]]}}, "values": {"formation_energy_eV_per_atom": -0.853, "energy_above_hull_meV_per_atom": 20, "cohesive_energy_eV_per_atom": 4.19, "band_gap_eV": 0.0, "states_at_fermi_level_per_eV_per_atom": 0.39, "unenhanced_sommerfeld_coefficient_mJ_per_K2_per_mol_of_atoms": 0.93, "density_g_per_cm3": 8.09, "volume_Å3_per_atom": 24.36, "magnetic_order": "none", "formation_energy_with_spin_orbit_eV_per_atom": -0.849, "band_gap_with_spin_orbit_eV": 0.0, "states_at_fermi_level_with_spin_orbit_per_eV_per_atom": 0.39, "dimensions_of_bonding": 3, "is_polar": false, "nearest_neighbours_Å": {"Pd–Sb": 2.7, "Ba–Sb": 3.53}, "neighbours": {"Ba": "8 Sb (4 at 3.53 and 4 at 3.69 Å) and 8 Pd (4 at 3.56 and 4 at 3.65 Å)", "Pd1": "4 Sb at 2.78 Å, 4 Pd at 3.32 Å and 4 Ba at 3.56 Å", "Pd2": "5 Sb (4 at 2.70 and 1 at 2.71 Å) and 4 Ba at 3.65 Å", "Sb1": "4 Pd at 2.70 Å, 4 Sb at 3.32 Å and 4 Ba at 3.69 Å", "Sb2": "5 Pd (1 at 2.71 and 4 at 2.78 Å), 1 Sb at 2.97 Å and 4 Ba at 3.53 Å"}, "lowest_mixture_of_other_formulas": [{"formula": "BaPd5Sb3", "space_group": "Cmcm", "share_of_atoms": 0.4, "formation_energy_eV_per_atom": -0.691, "structure_is_from": "Alexandria"}, {"formula": "BaPdSb2", "space_group": "Cmcm", "share_of_atoms": 0.356, "formation_energy_eV_per_atom": -0.915, "structure_is_from": "the Materials Project"}, {"formula": "Ba3Pd4Sb4", "space_group": "C2/m", "share_of_atoms": 0.244, "formation_energy_eV_per_atom": -0.958, "structure_is_from": "Alexandria"}], "energy_above_that_mixture_meV_per_atom": -17}, "notes_on_the_results": {"notes": ["The crystal lies 20 meV per atom above another structure of this formula, one from the Materials Project in space group P4/nmm. That structure has a formation energy of −0.873 eV per atom and 24.2 Å³ per atom, and is listed with 10 atoms in its primitive cell. On its own mesh of k-points, that structure's gap is zero in r²SCAN+rVV10. The Materials Project or the COD lists a sample in that space group.", "The relaxed crystal is itself among the listed phases.", "No lower state came from starting with parallel or opposed spins."], "on_the_method": {"known_error": "On compounds with a large volume per atom in our tests, it missed measured formation enthalpies by 0.06 eV per atom and volumes by 1.7% on average. Its competing phases and elements may have used any of our builds. Put on one zero, their energies agreed within 0.13 meV per atom in nine of ten, but about one magnetic run in fifty ended in another state."}}, "run_times": {"relaxation_and_ground_state": ["The learned potential PET-MAD, first guess at the structure, which DFT may not use (10 atoms): 8 s on 4 vCPUs (AMD EPYC).", "r²SCAN+rVV10 single point, 8 runs (10 atoms): from 12 s (128 k-points, light settings) to 42 s (128 k-points, spin-polarised, light settings) on 4 vCPUs (Intel Xeon), summing to 2.7 min.", "r²SCAN+rVV10 single point, 4 runs: from 10 s (10 atoms, 512 k-points) to 33 s (20 atoms, 100 k-points, spin-polarised, light settings) on 16 vCPUs (Intel Xeon), summing to 79 s.", "r²SCAN+rVV10 relaxation (10 atoms, 243 k-points, 5 steps): 16 s on 16 vCPUs (Intel Xeon).", "r²SCAN+rVV10 single point with band energies (10 atoms, 243 k-points, bands at 87 k-points): 15 s on 16 vCPUs (Intel Xeon).", "r²SCAN+rVV10 single point with density of states (10 atoms, 72 k-points, 576-point k-mesh for the density of states): 9 s on 16 vCPUs (Intel Xeon).", "r²SCAN+rVV10+SOC single point with density of states (10 atoms, 72 k-points, 576-point k-mesh for the density of states): 24 s on 16 vCPUs (Intel Xeon).", "Together these used 49 vCPU-minutes."]}}